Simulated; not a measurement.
{"formula": "MgZnSe2", "space_group": "Pmc2_1", "property": "point defect", "of": {"defect": "interstitial H"}, "method": {"name": "r²SCAN+rVV10 supercell at one k-point, searched from several starting structures in PBEsol, corrected for its size, and set against HSE06's band edges", "program": "VASP 6.6.1, with our DFT code for the band edges and the permittivity, and pydefect 0.10.1 for the correction", "known_error": "Hydrogen's levels were 0.07 eV from measured ones on average in eight semiconductors; formation energies were 0.5 eV off for Schottky and Frenkel pairs, nearly all in halides, and a like calculation of neutral oxygen vacancies was 0.8 eV off."}, "notes": ["Charges from +1 to −1 were calculated, in a supercell of 48 atoms whose images lie 9.8 Å apart. There, at one mean-value k-point, away from Γ, VASP relaxed twelve defect structures with PBEsol, and then, with r²SCAN+rVV10, the best at each charge that the defect held. A relaxation stops, often at its first step in the second functional, once it is predicted to gain under 4 meV more in the first or 8 meV in the second, and that gain is counted. One that runs out of steps may have up to 50 meV left. The size correction (after Kumagai and Oba) uses a static permittivity of 7.6 to 8.1 by axis.", "H₂ is taken as no richer than at 1000 K and 1 bar, and all else is at 0 K.", "Only its likeliest places were calculated, so a lower one may have been missed. Only the nearest neighbours are listed, so longer bonds may be left out. HSE06 often makes so wide a gap too narrow, by a few tenths of an eV or, in the widest, by over 2 eV, so levels may lie further from one edge or both than is given, and one just inside the true gap may be missed. The edges' error also passes into the formation energies of charged states, and of those with a shallow or localised carrier.", "The remaining notes are on the crystal's structure and ground state.", "The gap in r²SCAN+rVV10 is typically 20 to 30% too narrow, by our tests."], "caution": "Some of these results are doubtful; see the notes after them.", "values": {"host_band_gap_eV": 3.0, "stable_charges": [1, -1], "transition_levels": [{"charges": "+1/-1", "above_valence_band_eV": 1.73, "below_conduction_band_eV": 1.27}], "formation_energy_with_fermi_level_at_valence_band_top_eV": {"+1": 0.45, "-1": 3.91}, "formation_energy_with_fermi_level_in_mid_gap_eV": 1.95, "growth_for_these_energies": {"favours_the_defect": "most", "chemical_potentials_from_elements_at_0_K_eV": {"H": -0.71}, "in_equilibrium_with": ["H₂ gas at 1000 K and 1 bar"]}}, "structure": {"cell": {"a": 4.081, "b": 7.11, "c": 6.685}, "sites": [["Mg", "2a", 0, 0.1706, 0], ["Zn", "2b", 0.5, 0.3363, 0.4994], ["Se", "2a", 0, 0.1738, 0.3841], ["Se", "2b", 0.5, 0.3436, 0.8662]], "relaxed_in": "r²SCAN+rVV10", "starting_structure": "a calculated one from the Alexandria database"}, "ground_state": {"method": "r²SCAN+rVV10", "program": "our DFT code", "energy_above_hull_meV_per_atom": 27, "magnetic_order": "none"}, "notes_on_the_results": {"notes": ["Aligned by the mean electrostatic potential, HSE06's valence-band top lies 0.33 eV below r²SCAN+rVV10's, and its conduction-band bottom 0.18 eV above r²SCAN+rVV10's, whose gap is 2.49 eV with the supercell's settings. Unless it is said below, a deep level stays put while those edges move, so its depth changes by that edge's shift.", "The level (+1/−1) takes more than one electron at once (negative U), and there the charge 0 lies 0.23 eV higher with its electron self-trapped (and its self-interaction taken out).", "At a charge of +1, it has 1 Se at 1.48 Å, and one Zn atom has moved 0.8 Å away from it. At a charge of −1, it has 2 Mg at 1.89 Å.", "The following capture's numbers are only for information, and aren't settled, since one of its two states is never stable. At a charge of 0 the defect can capture a hole from the valence-band top, which frees 1.96 eV. The atoms then move, by 4.6 amu^½ Å in mass-weighted distance, and give 1.03 eV to phonons, so the emission peaks at 0.93 eV. Of that relaxation, 0.11 eV is the correction for the cell's size, mostly for the ions' polarisation beyond it. The motion and its forces are only those within the cell. By the forces that set off that motion, the phonons' mean energy is 132 meV, and so the Huang–Rhys factor is 7.8. That makes the band 0.87 eV wide at half its height in the cold, and 0.87 eV at 300 K. The two states' parabolas cross 0.21 eV up, which is the classical barrier to capture without light. Any error in HSE06's gap passes into these energies. This capture is at the level (+1/0), 1.96 eV above the valence-band top and 1.04 eV below the conduction-band bottom. That isn't among the levels above, since the state at a charge of 0 misses being stable by 0.23 eV where it comes nearest. In that state the electron traps itself. 37% of its orbital is on one Se, with 21% on one Zn and 14% on one H nearby. The Se's bond to H, of 1.48 Å, lengthens by 0.32 Å, its bond to Zn, of 2.53 Å, shortens by 0.10 Å, and its 2 bonds to Mg, of 2.64 Å, shorten by 0.10 Å. The Se moves 0.25 Å relative to those neighbours.", "With the Fermi level at the valence-band top, the formation energy is 2.40 eV at a charge of 0. By these runs that charge is never stable.", "Another form of this crystal is 3 meV per atom lower, so this one may be unstable to a distortion that this supercell can't hold."]}, "run_times": {"this_property": ["Our DFT code, r²SCAN single point, 2 runs (8 atoms): 7 s (54 k-points) and 10 s (192 k-points) on 4 vCPUs (AMD EPYC).", "Our DFT code, r²SCAN single point with band energies, 2 runs (8 atoms, 54 k-points): 8 s (bands at 4 k-points) and 16 s (bands at 78 k-points) on 4 vCPUs (AMD EPYC).", "Our DFT code, HSE06 single point (8 atoms, 54 k-points): 43 s on 16 vCPUs (Intel Xeon).", "Our DFT code, r²SCAN single point with band energies (8 atoms, 108 k-points, bands at 4 k-points): 7 s on 4 vCPUs (AMD EPYC).", "Our DFT code, r²SCAN DFPT Γ-point phonons, permittivity and Born charges with their ground state (8 atoms, 90 k-points, further k-points of its own for the field's response): 95 s on 16 vCPUs (Intel Xeon).", "pydefect, finite-size charge corrections, 16 runs: 2 to 3 s each on 4 vCPUs (AMD EPYC), summing to 35 s.", "Its runs, timed or not, include those on the perfect crystal, and any on an element, but not those behind its hull of competing phases."]}}